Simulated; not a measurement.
{"formula": "Hg2InSe", "space_group": "C2/m", "property": "relaxed structure and formation energy", "method": {"name": "r²SCAN+rVV10", "program": "our DFT code"}, "notes": ["The values with spin–orbit coupling rest on a further run, with no atom moved. All the others leave it out. In our tests on six compounds, our DFT code and VASP differed by 0.01 eV per atom on average in the coupling's effect on the formation energy.", "The hull is built from a list of measured and predicted phases of these elements, in the same method. Most of those were relaxed by a learned potential and then loosely by DFT, which in a few left the potential's cell as it was.", "A label such as Hg1 counts that element's sites, in the structure's order.", "The formation energy is relative to solid Hg, fcc In and trigonal Se.", "Our list of phases has no other structure of this formula, so none was compared."], "caution": "Some of these results are doubtful; see the notes after them.", "structure": {"cell": {"a": 16.081, "b": 3.982, "c": 7.444, "beta": 107.2}, "sites": [["Hg", "2a", 0, 0, 0], ["Hg", "2c", 0, 0, 0.5], ["Hg", "4i", 0.3925, 0, 0.19], ["In", "4i", 0.1504, 0, 0.4045], ["Se", "4i", 0.2827, 0, 0.7455]], "relaxed_in": "r²SCAN+rVV10", "before_relaxation": {"source": "a calculated one from the Alexandria database", "space_group": "C2/m", "cell": {"a": 16.553, "b": 4.086, "c": 7.915, "beta": 108.7}, "sites": [["Hg", "2a", 0, 0, 0], ["Hg", "2c", 0, 0, 0.5], ["Hg", "4i", 0.3864, 0, 0.1853], ["In", "4i", 0.1515, 0, 0.4215], ["Se", "4i", 0.2916, 0, 0.7327]]}}, "values": {"formation_energy_eV_per_atom": -0.26, "energy_above_hull_meV_per_atom": 67, "cohesive_energy_eV_per_atom": 1.97, "band_gap_eV": 0.0, "states_at_fermi_level_per_eV_per_atom": 0.012, "unenhanced_sommerfeld_coefficient_mJ_per_K2_per_mol_of_atoms": 0.03, "density_g_per_cm3": 8.68, "volume_Å3_per_atom": 28.46, "magnetic_order": "none", "formation_energy_with_spin_orbit_eV_per_atom": -0.244, "band_gap_with_spin_orbit_eV": 0.0, "states_at_fermi_level_with_spin_orbit_per_eV_per_atom": 0.019, "dimensions_of_bonding": 3, "is_polar": false, "nearest_neighbours_Å": {"In–Se": 2.66, "Hg–In": 2.72, "Hg–Hg": 3.15}, "neighbours": {"Hg1": "4 Hg at 3.22 Å and 2 In at 3.26 Å", "Hg2": "2 In at 2.72 Å (180° apart) and 4 Hg at 3.15 Å", "Hg3": "4 Hg (2 at 3.15 and 2 at 3.22 Å) and 1 Se at 3.26 Å [2 more Se at 3.60 Å]", "In": "3 Se (2 at 2.66 and 1 at 2.79 Å) and 2 Hg at 2.72 and 3.26 Å [InSe₃, with angles of 95 and 97°]", "Se": "3 In (2 at 2.66 and 1 at 2.79 Å) and 1 Hg at 3.26 Å [SeIn₃ trigonal pyramid]"}, "shortest_distances_of_other_pairs_Å": {"In–In": 3.68}, "lowest_mixture_of_other_formulas": [{"formula": "InSe", "space_group": "R3m", "share_of_atoms": 0.5, "formation_energy_eV_per_atom": -0.654, "structure_is_from": "the Materials Project"}, {"formula": "Hg", "share_of_atoms": 0.5}], "energy_above_that_mixture_meV_per_atom": 67}, "notes_on_the_results": {"notes": ["DFT reaches this structure both by itself and after a learned potential has taken the relaxation's first steps. No distortion of lower symmetry was looked for, except any that an order of spins or orbitals brings, so the crystal may be unstable against one.", "The states at the Fermi level are averaged over about 0.1 eV. The mesh of k-points doesn't resolve so few, so they and the Sommerfeld coefficient are only rough.", "Through its 3 Se, In shares edges with 2 In, and corners with 2 In (In–Se–In 97°). That count leaves out Hg.", "No moments survive from a start with parallel spins.", "Any gap is under 0.05 eV, as the valence and conduction bands touch or nearly do.", "With spin–orbit coupling it has no gap, as the valence and conduction bands overlap by at least 0.09 eV. Without it there is none, as they touch.", "Its bands, in r²SCAN+rVV10, touch or overlap only slightly, and that functional can close a real gap."], "on_the_method": {"known_error": "On compounds with a large volume per atom in our tests, it missed measured formation enthalpies by 0.06 eV per atom and volumes by 1.7% on average. Its competing phases and elements may have used any of our builds. Put on one zero, their energies agreed within 0.13 meV per atom in nine of ten, but about one magnetic run in fifty ended in another state."}}, "run_times": {"relaxation_and_ground_state": ["The learned potential PET-MAD, first guess at the structure, which DFT may not use (8 atoms): 10 s on 4 vCPUs (AMD EPYC).", "Our DFT code, r²SCAN+rVV10 single point, 6 runs (8 atoms): from 6 s (60 k-points, light settings) to 17 s (192 k-points) on 4 vCPUs, summing to 66 s.", "Our DFT code, r²SCAN+rVV10 relaxation, 4 runs (8 atoms): from 15 s (80 k-points, 7 steps) to 50 s (450 k-points, 6 steps) on 16 vCPUs (Intel Xeon), summing to 1.8 min.", "Our DFT code, r²SCAN+rVV10 relaxation, 3 runs (8 atoms): from 8 s (48 k-points, 2 steps) to 21 s (48 k-points, 8 steps) on 4 vCPUs, summing to 45 s.", "Our DFT code, r²SCAN+rVV10 single point with band energies, 2 runs (8 atoms, 120 k-points): 8 s (bands at 41 k-points) and 14 s (bands at 180 k-points) on 16 vCPUs (Intel Xeon).", "Our DFT code, r²SCAN+rVV10 single point with band energies, 2 runs (8 atoms, 120 k-points): 10 s (bands at 11 k-points) and 21 s (bands at 12 k-points) on 4 vCPUs.", "Our DFT code, r²SCAN+rVV10 single point with density of states (8 atoms, 96 k-points, 768-point k-mesh for the density of states): 14 s on 16 vCPUs (Intel Xeon).", "Our DFT code, r²SCAN+rVV10+SOC single point with density of states (8 atoms, 96 k-points, 768-point k-mesh for the density of states): 3.0 min on 16 vCPUs (Intel Xeon).", "Our DFT code, r²SCAN+rVV10+SOC single point with band energies (8 atoms, 96 k-points, bands at 13 k-points): 21 s on 16 vCPUs (Intel Xeon).", "Together these used 1.7 vCPU-hours."]}}